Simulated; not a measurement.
{"formula": "SrCaGa", "space_group": "C2/m", "property": "Bader charges", "method": {"name": "r²SCAN, with Bader's analysis of the density", "program": "our DFT code", "known_error": "In our tests on over 100 crystals, our DFT code's and VASP's mean charges of an element differed by 0.01 e in the median, and by about 0.3 e at most, in perchlorates, where our DFT code's match a calculation with all the electrons."}, "notes": ["A Bader charge is not an oxidation state: in a salt it's usually smaller, and in an alloy it also counts how the atoms share the space.", "Our own script averages the atoms' charges, and gives any maximum of the density on a bond between two like atoms of a non-metal or metalloid to those atoms.", "Electrons between the atoms, as in an electride, count as an atom's unless the density has a maximum there."], "caution": "The crystal's structure or ground state is in some doubt; see the notes after the results.", "values": {"mean_charges_e": {"Sr": 1.09, "Ca": 1.09, "Ga": -2.18}, "mean_basin_volumes_Å3": {"Sr": 26.9, "Ca": 21.8, "Ga": 51.8}}, "structure": {"cell": {"a": 14.504, "b": 3.848, "c": 7.458, "beta": 105.03}, "sites": [["Sr", "4i", 0.1266, 0, 0.0643], ["Ca", "4i", 0.1348, 0, 0.5668], ["Ga", "4i", 0.4992, 0, 0.2908]], "relaxed_in": "r²SCAN", "starting_structure": "a calculated one from the Alexandria database"}, "ground_state": {"method": "r²SCAN", "program": "our DFT code", "energy_above_hull_meV_per_atom": 47, "magnetic_order": "none"}, "notes_on_the_results": {"notes": ["The remaining notes are on the crystal's structure and ground state.", "Another structure of this formula, one from Alexandria in space group Pnma, lies 25 meV per atom below the crystal.", "No moments are counted, by the atomic spheres and the net moment, but the run that gives the ground state's energy is spin-polarised, which the real crystal may not be. Its spin density's absolute value adds up to 0.06 μB per atom. Other results here may be for a state without spin."]}, "run_times": {"this_property": ["Our DFT code, r²SCAN single point with Bader charges (6 atoms, 525 k-points, spin-polarised): 2.3 min on 16 vCPUs (Intel Xeon)."]}}